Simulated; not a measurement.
{"formula": "Y10IrAl3", "space_group": "P6_3/mmc", "property": "a calculation that gave no result", "of": {"calculation": "a search for hops in a learned potential", "settings": {"ion": "Y", "by": "interstitial"}}, "method": {"name": "a search for hops in a learned potential, for the crystal as relaxed in r²SCAN", "program": "UPET 0.3.1, and the DFT code"}, "structure": {"cell": {"a": 9.643, "c": 9.621}, "sites": [["Y", "2a", 0, 0, 0], ["Y", "6h", 0.541, 0.082, 0.25], ["Y", "12k", 0.2074, 0.4148, 0.0597], ["Ir", "2c", "1/3", "2/3", 0.25], ["Al", "6h", 0.8871, 0.7742, 0.25]], "relaxed_in": "r²SCAN", "starting_structure": "a calculated one from the Materials Cloud three-dimensional crystals database, as copied in the data set Massive Atomic Diversity"}, "ground_state": {"method": "r²SCAN", "program": "dft", "energy_above_hull_meV_per_atom": 8, "magnetic_order": "none"}, "notes_on_the_results": {"notes": ["No barrier is given for interstitial Y, since the search in the learned potential failed to reach the saddle of a hop that may decide the barrier, and a second search, in PET-OMat, gave no sound path either. So DFT had no sound path to calculate. The search ran in the learned potential PET-MAD, in a supercell of 84 atoms that repeats every 13.6 Å, with the crystal's lattice held. The interstitial and its saddles were then relaxed again in a cell of 168 atoms (16.7 Å), whose energies are given. The interstitial can rest in several forms. Form A is at (0.21, 0.02, 0.25), with 2 Al at 2.85 to 3.03 Å and 8 Y at 3.16 to 3.62 Å (1 atom of Al has moved 2.1 Å). Form B, which is 0.04 eV higher, is at (0.07, 0.27, 0.25), with 2 Al at 2.77 to 3.03 Å, 5 Y at 2.92 to 3.31 Å and 1 Ir at 3.20 Å (1 atom of Al has moved 1.1 Å). Form C, which is 0.80 eV higher, is at (0.59, 0.18, 0.08), with 3 Y at 2.82 to 2.94 Å, 2 Al at 3.21 to 3.31 Å and 1 Ir at 3.25 Å. Energies are counted from the interstitial's lowest form. The interstitial's lowest hops are one from form C to form C, in which 2 atoms move together, by 1.83 and 1.83 Å, with its saddle at 0.83 eV; one from form B to form C, in which 2 atoms move together, by 2.27 and 2.21 Å, at 0.86 eV; one from form B to form C, in which 2 atoms move together, by 2.35 and 2.27 Å, at 0.91 eV; one from form A to form C, in which 2 atoms move together, by 2.80 and 2.21 Å, at 0.93 eV; one from form A to form C, in which 2 atoms move together, by 2.80 and 2.35 Å, at 0.95 eV. Of 57 candidate hops, 36 were followed to a saddle, and 3 of those proved to be several hops in a row. The search dropped 1 of the 57 beforehand, for lying over about 5 eV halfway or for sliding to another resting place. As the potential relaxes them, without DFT, the hops that it followed to a saddle cross the crystal along c at 0.86 eV, which is at best an upper limit. That figure doesn't count as a value. Halfway along, and roughly relaxed by the potential in the smaller cell, one hop whose saddle wasn't reached lies at 0.91 eV. The search broke down there, so that is no result. The search was then repeated with PET-OMat as the potential. As the potential relaxes them, without DFT, the hops that it followed to a saddle cross the crystal along c at 0.72 eV, which is at best an upper limit. That figure doesn't count as a value. Halfway along, and roughly relaxed by the potential in the smaller cell, 2 hops whose saddles weren't reached lie at 0.59 eV (though its saddle is probably over 0.67) and 0.77 eV. The search broke down there, so that is no result. Every barrier, place, length and energy here, but the perfect crystal's, comes from structures that the learned potential relaxed and DFT didn't. Fixed settings of the search for hops, unless a run says otherwise: BFGS relaxes the defect's forms to 0.015 eV/Å or for 150 steps, whichever comes first. Each hop is first relaxed halfway along, in up to 5 of the roomiest ways past the atoms in between. Only hops that may bear on a barrier, and a few more, get a band, by one of those ways. Another way gets one only if its middle lies below that band's top, so a lower way can be missed. A band starts with 5 to 9 images between its ends, and has springs of 1 eV/Å² and the improved tangent. FIRE moves it to 0.3 eV/Å or for 25 steps, and then, with its top image climbing and looser limits for the others, to 0.04 eV/Å or for 80 steps. A band that passes a resting place is split there. A top image that hasn't settled is then moved on its own, by BFGS. A hop is given up if its ends relax to other places, if over 0.12 eV/Å is left on its top image, or if an atom jumps over 2.2 Å between images. In a larger cell BFGS relaxes each form and saddle to 0.01 eV/Å or for 110 steps, with a saddle kept from moving along its unstable mode, or along its band if none is found. It counts as lost there if its fastest atom's distance to one of its 4 nearest neighbours changes by over 0.3 Å. Any band still running 120 minutes into the search is stopped, and so is any relaxation at 180 minutes. Fixed settings of the denser bands in PET-MAD: up to 12 hops that still have no saddle, and may decide the easiest path or the barrier that was asked for, get such bands from two starts, and keep the lower. Those have 7 to 35 images between their ends, whatever number the run has set, and springs of 5 eV/Å². FIRE moves them whole for up to 250 steps, and only then do their top images climb, by BFGS. They are given up 220 minutes into the search, and in this potential the search's other two limits on time are 180 minutes longer than usual. Within one search, any second potential only recalculates the energies, with no atom moved, and its figures aren't given here."]}, "run_times": {"this_calculation": ["The learned potential PET-MAD, relaxations and nudged elastic bands for an interstitial's hops, then single points of the smaller cell in PET-OMat (85 atoms, at least 36 paths, minima and saddles relaxed again with 169 atoms): 4.5 h on 16 vCPUs (AMD EPYC).", "The learned potential PET-OMat, relaxations and nudged elastic bands for an interstitial's hops, then single points of the smaller cell in PET-MAD (85 atoms, at least 15 paths, minima and saddles relaxed again with 169 atoms): 52 min on 16 vCPUs (AMD EPYC).", "Together these used 87 vCPU-hours."]}}